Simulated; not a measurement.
{"formula": "Rh5Zn2SnB2", "space_group": "P4/mbm", "property": "optical response and colour of a metal", "method": {"name": "r²SCAN", "program": "dft", "known_error": "In our tests on 21 metals, its reflectance near 633 nm missed the measured one by 4 percentage points in the median, but by 19 to 28 in copper, TiN and AuAl₂, and in an earlier test by 38 in VN."}, "notes": ["The spectrum is that of independent particles, without local fields or spin–orbit coupling. The free electrons' damping isn't calculated, but taken as 0.1 eV. The transitions between bands are smeared by 0.1 eV, and their lifetimes, which would smooth peaks and dips, are left out.", "A reflectance is a flat surface's at normal incidence, and the colour is that of its mirror reflection in daylight. They and ε are means over polarisations. The film is free-standing and has that mean ε, and the sunlight is AM1.5G. The sphere is far smaller than the wavelength, and a value for a range is a mean over photon energy.", "The lowest plasmon is taken as the first energy at which ε₁ rises through zero with an ε₂ under 2, or under 5 if that zero is sharp. The strongest peak of energy loss can lie far higher. Over 8 eV ε₁ often grazes zero, so the plasmon can be many eV wide, and another zero could have counted. Its energy hasn't been tested against measurement."], "values": {"unscreened_plasma_energy_of_free_electrons_eV": 2.78, "least_unscreened_plasma_energy_over_polarisations_eV": 2.37, "polarisation_of_plasmon_and_onset": "along c", "lowest_plasmon_eV": 16.3, "interband_onset_eV": null, "reflectance_percent": {"450 nm": 47, "550 nm": 50, "633 nm": 52, "650 nm": 52}, "permittivity_at_633_nm": {"ε1": 3.1, "ε2": 20}, "interband_ε2": {"0.5 eV": 47, "0.75 eV": 51, "1 eV": 33, "1.25 eV": 25, "1.5 eV": 21, "2 eV": 20, "3 eV": 13, "5 eV": 8.3}, "colour_CIELAB": {"L*": 76, "a*": 0, "b*": 3, "C*": 3}, "sunlight_absorbed_by_an_opaque_piece_percent": 46, "daylight_through_a_10_nm_film_percent": 25, "width_of_hyperbolic_range_eV": 0.0, "absorption_of_a_small_sphere_in_water_um2_per_um3": {"400 to 700 nm": 16, "700 to 1350 nm": 5.6}, "mean_interband_ε2_from_800_to_2500_nm": 36}, "structure": {"cell": {"a": 9.48, "c": 2.918}, "sites": [["Rh", "2c", 0, 0.5, 0.5], ["Rh", "8j", 0.0765, 0.2199, 0.5], ["Zn", "4g", 0.1754, 0.6754, 0], ["Sn", "2a", 0, 0, 0], ["B", "4g", 0.3772, 0.8772, 0]], "relaxed_in": "r²SCAN", "starting_structure": "a calculated one from the Alexandria database"}, "ground_state": {"method": "r²SCAN", "program": "dft", "energy_above_hull_meV_per_atom": 93, "magnetic_order": "none"}, "notes_on_the_results": {"notes": ["The free electrons' plasma energy is 2.78 eV (2.4 across c and 3.5 along c). The plasmon is given for light polarised along c, where the crystal conducts best. That polarisation's ε₁ first rises through zero at 0.63 eV, but with an ε₂ of 49 that is too damped to count as a plasmon. The lowest zero that is sharp, or has little loss, is the plasmon at 16.30 eV.", "Up to 8 eV, the mean ε₂ of the transitions between bands has a local peak of 9.8 at 6.5 eV. For light polarised along c, the ε₂ of the transitions between bands is already over 1 at 0.3 eV, the lowest energy that is looked at, so no onset is given. A clear window, in which it stays under 1 just above the plasmon, is looked for only where the plasmon lies under 5 eV.", "At 633 nm, by axis, ε is 5.2 + 23i across c and −1.2 + 15i along c. Depending on the polarisation, it reflects 53% across c and 50% along c, a contrast of 2 points by the unrounded values.", "The absorption of a small sphere of it in water has no strong, clear peak between 0.5 and 5 eV, but rises to 40 μm² per μm³ by 5 eV. The sphere's plasmon needs ε₁ near −3.5 and a small ε₂.", "From 1.12 eV to 2.07 eV, ε₁ is negative for one polarisation and positive for another, and that is the widest of several such stretches. But to count as hyperbolic it has to be larger in size than ε₂ in both, and no such range is 0.05 eV wide. Within that stretch it comes nearest at 1.56 eV, where ε is 6.2 + 20i across c and −3.8 + 23i along c."]}, "run_times": {"this_property": ["r²SCAN single point with independent-particle optics (20 atoms, 256 k-points, 263 bands, k·p interpolation between the k-points): 5.6 min on 4 vCPUs (Intel Xeon)."]}}